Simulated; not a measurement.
{"formula": "Y2Rh3Au", "space_group": "R-3m", "property": "orbital make-up of the electronic states", "method": {"name": "r²SCAN, with Löwdin's projections of the states", "program": "our DFT code", "known_error": "In our tests on 61 crystals, our DFT code and VASP agreed within 0.05 eV on a centre and 1 point on a share nine times in ten, but another choice of orbitals often changes a share by 10 to 60% of itself, and typically moves a centre by 0.1 eV, or by 0.3 for an early metal's d and 0.7 for a metal's p."}, "notes": ["Our DFT code projects the states on free atoms' orbitals, made orthogonal by Löwdin's method, and our own script averages over energy, so counts and shares are approximate.", "A shell's centre is the mean energy of the middle 80% of its filled states, over all its element's atoms, and its marks are the means around their 10% and 90% points. Its count includes its share of the bonds, so a formally empty shell has one too.", "Energies are from the Fermi level, and states are counted down to −12 eV, or −17 for Y 4d. A shell may have gaps between its marks, so its centre is a mean and needn't be a level. Weight in a distant band can pull a mark far out, and the centre too.", "Densities of states are of both spins, and are converged to about 5%, except beside narrow peaks and in dips. Those at the Fermi level are averaged over about 0.1 eV, so beside a steep edge they take in its tail.", "The rest of the states lies in shells that aren't named, such as most elements' outer s, or in no orbital, as between the atoms. Most metals' empty p shells aren't projected on, so their neighbours' counts and shares take in part of that weight.", "The d shell of Y is wide enough to take in part of the neighbours' states, so its weight in the filled states and at the Fermi level can be too high.", "These states are calculated without spin–orbit coupling, which would split Au 5d."], "structure": {"cell": {"a": 5.386, "c": 13.077}, "sites": [["Y", "6c", 0, 0, 0.376], ["Rh", "9d", 0.5, 0, 0.5], ["Au", "3a", 0, 0, 0]], "relaxed_in": "r²SCAN", "starting_structure": "a calculated one from the Alexandria database"}, "values": {"filled_shells": {"Y 4d": {"electrons_per_atom": 2.0, "centre_eV": -2.62, "lower_mark_eV": -5.4, "upper_mark_eV": -0.5}, "Rh 4d": {"electrons_per_atom": 8.4, "centre_eV": -2.43, "lower_mark_eV": -4.5, "upper_mark_eV": -0.7}, "Au 5d": {"electrons_per_atom": 9.5, "centre_eV": -5.54, "lower_mark_eV": -6.2, "upper_mark_eV": -3.0}}, "states_at_the_fermi_level_per_eV_per_atom": 0.76, "mean_states_per_eV_per_atom_in_ranges_from_the_fermi_level": {"−1.5 to 0 eV": 0.95, "−0.3 to 0 eV": 0.68, "0 to 0.3 eV": 0.81, "0 to 1.5 eV": 0.64}, "shares_at_the_fermi_level_percent": {"Rh 4d": 52, "Y 4d": 26, "Au 5d": 5, "the rest": 17}, "states_at_the_fermi_level_per_eV_per_atom_of_its_element": {"Y 4d": 0.59, "Rh 4d": 0.79, "Au 5d": 0.23}}, "ground_state": {"method": "r²SCAN", "program": "our DFT code", "energy_above_hull_meV_per_atom": 84, "magnetic_order": "none"}, "notes_on_the_results": {"notes": ["Within 1.5 eV of the Fermi level the density of states, per eV and atom and averaged over about 0.1 eV, is highest (1.53) at −1.40 eV. Within 1.5 eV of the Fermi level it is lowest (0.43) at +1.15 eV."]}, "run_times": {"this_property": ["Our DFT code, r²SCAN single point with density of states (6 atoms, 8×8×8 k-mesh, 15×15×15 k-mesh for the density of states): 14 s on 16 vCPUs (AMD EPYC)."]}}